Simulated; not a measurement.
{"formula": "MgMn3Se4", "space_group": "Pmn2_1", "property": "magnetic ground state among collinear orders", "method": {"name": "r²SCAN+rVV10", "program": "dft", "known_error": "On insulators without a U in our tests, it told rightly whether a magnet has a net moment or is an antiferromagnet in 124 of 135, missed measured ordered moments by 0.4 μB on average, and gave an order to 9 of 22 that really have none. Its competing phases and elements may have used any of our builds. Put on one zero, their energies agreed within 0.13 meV per atom in nine of ten, but about one magnetic run in fifty ended in another state."}, "notes": ["The moments are spins alone, and a site's is that within a sphere whose radius is about 0.4 of its atom's shortest bond.", "A label such as Mn1 counts that element's sites, in the structure's order.", "Without a U, the gap in r²SCAN+rVV10 of a compound with moments on an open d shell can be several times too narrow."], "caution": "Some of these results are doubtful; see the notes after them.", "values": {"magnetic_order": "antiferromagnetic", "kind_of_order_is_decided_in_this_method": true, "net_moment_μB_per_formula_unit": 0.0, "site_moments_μB": {"Mn1": [4.24, -4.24], "Mn2": [4.26, -4.26]}, "list_of_orders": [{"order": "the ground state's order (spins opposed in half of the Mn2–Mn2 pairs at 4.16 Å, 3/4 of the Mn1–Mn2 pairs at 4.17 Å and half of the Mn1–Mn1 pairs at 5.90 Å)", "energy_meV_per_magnetic_atom": -88}, {"order": "spins opposed in all of the Mn2–Mn2 pairs at 4.16 Å, half of the Mn1–Mn2 pairs at 4.17 Å and all of the Mn1–Mn1 pairs at 5.90 Å", "energy_meV_per_magnetic_atom": -87}, {"order": "spins opposed in all of the Mn2–Mn2 pairs at 4.16 Å, half of the Mn1–Mn2 pairs at 4.17 Å and none of the Mn1–Mn1 pairs at 5.90 Å", "energy_meV_per_magnetic_atom": -86}, {"order": "parallel spins", "energy_meV_per_magnetic_atom": 0}]}, "structure": {"cell": {"a": 8.296, "b": 7.153, "c": 6.76}, "sites": [["Mg", "2a", 0, 0.1656, 0], ["Mn", "2a", 0, 0.8319, 0.4991], ["Mn", "4b", 0.2499, 0.3341, 0.4991], ["Se", "2a", 0, 0.1649, 0.3803], ["Se", "2a", 0, 0.8279, 0.8741], ["Se", "4b", 0.2476, 0.6658, 0.374]], "relaxed_in": "r²SCAN+rVV10", "starting_structure": "a calculated one from the Alexandria database"}, "ground_state": {"method": "r²SCAN+rVV10", "program": "dft", "energy_above_hull_meV_per_atom": 32}, "notes_on_the_results": {"notes": ["By their coarse meshes of k-points, the list's energies can be several meV off.", "Spins are opposed in all of the Mn1–Mn2 pairs at 4.12 Å and in half of the Mn2–Mn2 pairs at 4.13 Å. The spins form alternating (101) layers, 1.3 to 2.6 Å apart.", "This is the lowest state found from 19 collinear starts. The list's distances and energies, per Mn, are from rougher runs with fewer k-points, on the structure relaxed from parallel spins. With the two compared states relaxed and with the full k-points, this state lies 95 meV per Mn below parallel spins. The list leaves out further states, from −86 up.", "By our own fit to the orders' energies, the couplings compete. So a non-collinear order, which this search leaves out, is likely to be lower.", "In its magnetic order, a distortion strains the crystal by up to 0.4%, which is averaged out in the structure that is given."]}}